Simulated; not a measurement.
{"formula": "BaCaFe4O8", "space_group": "P-31m", "property": "dielectric response", "method": {"name": "PBEsol+U (U = 3.5 eV on Fe) perturbation theory, at 0 K, in its magnetic order", "program": "dft", "known_error": "In our tests of PBEsol on magnetic insulators, nearly all with a U, the electronic permittivity was typically 17% above the measured one (17 crystals, whose mean errors ran from 5 to 40%), and the static one typically 15% off, mostly too high, and at worst by about 43% (19, many measured at room temperature)."}, "notes": ["The indices and the reflectance, at normal incidence, hold well below the gap and above the vibrations, and the polarisability is by Clausius and Mossotti's relation. A single permittivity is a mean over directions, and the single index and the reflectance follow from the mean electronic permittivity. The principal indices are listed lowest first, and the birefringence is their spread.", "Tensors have x along a and y in the plane of a and b, and a Born tensor is that of the atom at its site's listed position, with a row for each direction of the field. An element's sites are numbered in the structure's order.", "The listed frequencies are harmonic, at Γ and transverse, with each degenerate set given once. Stability away from Γ wasn't calculated.", "The remaining notes are on the crystal's structure and ground state.", "In our tests on oxides, the gap in r²SCAN with a U missed measured ones by 0.5 eV on average, and was about as often too wide as too narrow.", "r²SCAN+U can choose the wrong magnetic order, or give one to a crystal that really has none."], "structure": {"cell": {"a": 5.421, "c": 7.695}, "sites": [["Ba", "1a", 0, 0, 0], ["Ca", "1b", 0, 0, 0.5], ["Fe", "4h", "1/3", "2/3", 0.2403], ["O", "2c", "1/3", "2/3", 0], ["O", "6k", 0.3319, 0, 0.3031]], "relaxed_in": "r²SCAN+U (U = 2.5 eV on Fe)", "starting_structure": "a measured one from the Crystallography Open Database"}, "values": {"static_permittivity": 18.9, "electronic_permittivity": 4.9, "ionic_permittivity": 14.0, "refractive_index": 2.21, "principal_refractive_indices": [2.101, 2.268, 2.268], "birefringence": 0.166, "reflectance_below_the_gap": 0.143, "electronic_polarisability_Å3_per_formula_unit": 26.0, "static_permittivity_tensor": [[22.9, 0, 0], [0, 22.9, 0], [0, 0, 11.0]], "electronic_permittivity_tensor": [[5.14, 0, 0], [0, 5.14, 0], [0, 0, 4.41]], "born_charges_e": [{"site": "Ba", "mean": 2.5, "tensor": [[2.92, 0, 0], [0, 2.92, 0], [0, 0, 1.68]]}, {"site": "Ca", "mean": 3.06, "tensor": [[2.52, 0, 0], [0, 2.52, 0], [0, 0, 4.15]]}, {"site": "Fe", "mean": 2.58, "tensor": [[2.84, 0.3, 0], [-0.3, 2.84, 0], [0, 0, 2.06]]}, {"site": "O1", "mean": -1.53, "tensor": [[-1.23, 0, 0], [0, -1.23, 0], [0, 0, -2.14]]}, {"site": "O2", "mean": -2.14, "tensor": [[-1.82, 0, 0.3], [0, -2.96, 0], [0.62, 0, -1.63]]}], "infrared_active_frequencies_cm-1": [55, 100, 125, 186, 225, 235, 265, 274, 489, 511, 592, 787], "permittivity_that_each_adds": [8.59, 0.74, 0.01, 1.2, 0.54, 0.39, 0.56, 0.01, 0.43, 0.69, 0.8, 0.06], "other_optical_frequencies_cm-1": [92, 135, 176, 236, 246, 293, 298, 343, 518, 563, 594, 599, 645, 746], "highest_polar_longitudinal_frequency_cm-1": 809}, "ground_state": {"method": "r²SCAN+U", "program": "dft", "energy_above_hull_meV_per_atom": 0, "magnetic_order": "antiferromagnetic"}, "notes_on_the_results": {"notes": ["Perturbation theory here doesn't take r²SCAN+U with spin, so the crystal was relaxed again in PBEsol+U, with a U of 3.5 eV on Fe. These results are for that crystal, and the structure that is given is the one from which it began. The new cell is 1.7% smaller, and its gap on the k-mesh is 2.99 eV.", "Of the 14.0 that the ions add to the mean permittivity, 8.59 comes from the vibration at 55 cm⁻¹ (kinetic energy 62% Ba and 28% O) and 1.20 from that at 186 cm⁻¹ (65% Ca, 25% O and 10% Fe). The polar vibrations' mean frequency, weighted by what each adds and taken over inverse squares, is 69 cm⁻¹.", "The lowest optical vibration's kinetic energy is 62% Ba and 28% O, and the highest one's 91% O.", "The structure's symmetry forbids piezoelectricity."]}, "run_times": {"this_property": ["PBEsol+U single point, 2 runs (14 atoms, spin-polarised): 8 s (48 k-points) and 36 s (245 k-points) on 4 vCPUs (AMD EPYC).", "PBEsol+U relaxation (14 atoms, 48 k-points, spin-polarised, 5 steps): 20 s on 4 vCPUs (AMD EPYC).", "PBEsol+U single point with band energies, 3 runs (14 atoms, 245 k-points, spin-polarised): from 21 s (bands at 19 k-points) to 27 s (bands at 77 k-points) on 16 vCPUs (AMD EPYC), summing to 75 s.", "PBEsol+U DFPT Γ-point phonons, permittivity and Born charges with their ground state (14 atoms, 81 k-points, spin-polarised): 4.3 min on 16 vCPUs (AMD EPYC).", "Together these used 93 vCPU-minutes."]}}